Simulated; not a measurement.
{"formula": "SrTi4(PO4)6", "space_group": "R-3", "property": "Raman spectrum", "method": {"name": "harmonic modes at Γ, from force constants, Born charges and Raman tensors by perturbation theory in r²SCAN, with Placzek's formula for a powder's areas at 532 nm and 300 K, off resonance", "program": "The DFT code, with our own scripts for the modes, their symmetries and their areas", "known_error": "In our tests on 40 insulators, half of 110 measured Raman lines were met within 1.4%, and nine in ten within 7%; the line of largest area was the one that is measured strongest in 8 of 10 crystals (whose spectra we took from memory), and no efficiency was set against a measured one."}, "notes": ["Strongest means of largest area. Widths aren't calculated, and a narrow line may stand taller.", "Only a few kinds of bond are examined in naming a mode's motion, so it may also stretch others.", "The remaining notes are on the crystal's structure and ground state.", "In a wide-gap oxide of Ti, V, Nb, Ta, Mo or W, the gap in r²SCAN is typically 0 to 15% below the measured edge of absorption, by our tests."], "caution": "Some of these results are doubtful; see the notes after them.", "structure": {"cell": {"a": 8.323, "c": 22.684}, "sites": [["Sr", "3a", 0, 0, 0], ["Ti", "6c", 0, 0, 0.1492], ["Ti", "6c", 0, 0, 0.3548], ["P", "18f", 0.003, 0.2856, 0.7482], ["O", "18f", 0.0142, 0.1889, 0.0908], ["O", "18f", 0.0142, 0.8187, 0.1942], ["O", "18f", 0.0716, 0.2179, 0.4002], ["O", "18f", 0.0767, 0.2187, 0.6976]], "relaxed_in": "r²SCAN", "starting_structure": "a calculated one from the Materials Project"}, "values": {"lines_allowed_by_symmetry": 34, "strongest_line_cm-1": 1000, "strongest_line_percent_of_area": 12, "strongest_line_efficiency_1e-9_per_cm_per_sr": 170, "total_efficiency_1e-9_per_cm_per_sr": 1400, "lines": [{"frequency_cm-1": 88, "symmetry": "Eg", "area_percent_of_strongest": 14, "kinetic_energy_and_motion": "O 89%; turns PO₄ groups"}, {"frequency_cm-1": 141, "symmetry": "Ag", "area_percent_of_strongest": "<1", "kinetic_energy_and_motion": "O 75%, Ti 24%; turns PO₄ groups"}, {"frequency_cm-1": 150, "symmetry": "Eg", "area_percent_of_strongest": 4, "kinetic_energy_and_motion": "O 82%"}, {"frequency_cm-1": 169, "symmetry": "Eg", "area_percent_of_strongest": 8, "kinetic_energy_and_motion": "Ti 44%, O 37%, P 19%"}, {"frequency_cm-1": 170, "symmetry": "Ag", "area_percent_of_strongest": 20, "kinetic_energy_and_motion": "O 84%; turns PO₄ groups"}, {"frequency_cm-1": 183, "symmetry": "Ag", "area_percent_of_strongest": 10, "kinetic_energy_and_motion": "O 56%, P 28%, Ti 16%; shifts PO₄ groups"}, {"frequency_cm-1": 196, "symmetry": "Ag", "area_percent_of_strongest": 53, "kinetic_energy_and_motion": "O 54%, Ti 24%, P 22%"}, {"frequency_cm-1": 199, "symmetry": "Eg", "area_percent_of_strongest": 23, "kinetic_energy_and_motion": "O 66%, Ti 19%"}, {"frequency_cm-1": 219, "symmetry": "Eg", "area_percent_of_strongest": 12, "kinetic_energy_and_motion": "O 77%, P 19%; shifts PO₄ groups"}, {"frequency_cm-1": 236, "symmetry": "Ag", "area_percent_of_strongest": 7, "kinetic_energy_and_motion": "O 78%; shifts PO₄ groups"}, {"frequency_cm-1": 280, "symmetry": "Eg", "area_percent_of_strongest": 47, "kinetic_energy_and_motion": "O 88%"}, {"frequency_cm-1": 292, "symmetry": "Ag", "area_percent_of_strongest": 16, "kinetic_energy_and_motion": "O 51%, Ti 44%"}, {"frequency_cm-1": 307, "symmetry": "Ag", "area_percent_of_strongest": 47, "kinetic_energy_and_motion": "O 55%, Ti 42%"}, {"frequency_cm-1": 335, "symmetry": "Eg", "area_percent_of_strongest": 80, "kinetic_energy_and_motion": "O 60%, Ti 35%"}, {"frequency_cm-1": 354, "symmetry": "Eg", "area_percent_of_strongest": 21, "kinetic_energy_and_motion": "O 67%, Ti 31%"}, {"frequency_cm-1": 392, "symmetry": "Ag", "area_percent_of_strongest": 4, "kinetic_energy_and_motion": "O 81%"}, {"frequency_cm-1": 422, "symmetry": "Eg", "area_percent_of_strongest": 23, "kinetic_energy_and_motion": "O 80%, Ti 17%; bends PO₄ groups"}, {"frequency_cm-1": 426, "symmetry": "Ag", "area_percent_of_strongest": 8, "kinetic_energy_and_motion": "O 98%; bends PO₄ groups"}, {"frequency_cm-1": 453, "symmetry": "Ag", "area_percent_of_strongest": 51, "kinetic_energy_and_motion": "O 96%; bends PO₄ groups"}, {"frequency_cm-1": 454, "symmetry": "Eg", "area_percent_of_strongest": 13, "kinetic_energy_and_motion": "O 89%; bends PO₄ groups"}, {"frequency_cm-1": 530, "symmetry": "Eg", "area_percent_of_strongest": 9, "kinetic_energy_and_motion": "O 62%, P 37%; bends PO₄ groups"}, {"frequency_cm-1": 567, "symmetry": "Ag", "area_percent_of_strongest": "<1", "kinetic_energy_and_motion": "O 66%, P 33%; bends PO₄ groups"}, {"frequency_cm-1": 594, "symmetry": "Ag", "area_percent_of_strongest": "<1", "kinetic_energy_and_motion": "O 57%, P 29%; bends PO₄ groups"}, {"frequency_cm-1": 612, "symmetry": "Eg", "area_percent_of_strongest": 2, "kinetic_energy_and_motion": "O 62%, P 25%; bends PO₄ groups"}, {"frequency_cm-1": 638, "symmetry": "Eg", "area_percent_of_strongest": 2, "kinetic_energy_and_motion": "O 61%, P 31%; bends PO₄ groups"}, {"frequency_cm-1": 673, "symmetry": "Ag", "area_percent_of_strongest": 9, "kinetic_energy_and_motion": "O 67%, P 22%; bends PO₄ groups"}, {"frequency_cm-1": 981, "symmetry": "Eg", "area_percent_of_strongest": 58, "kinetic_energy_and_motion": "O 62%, P 38%; stretches P–O antisymmetrically"}, {"frequency_cm-1": 1000, "symmetry": "Eg", "area_percent_of_strongest": 100, "kinetic_energy_and_motion": "O 62%, P 37%; stretches P–O antisymmetrically"}, {"frequency_cm-1": 1002, "symmetry": "Ag", "area_percent_of_strongest": 8, "kinetic_energy_and_motion": "O 59%, P 40%; stretches P–O antisymmetrically"}, {"frequency_cm-1": 1007, "symmetry": "Eg", "area_percent_of_strongest": 79, "kinetic_energy_and_motion": "O 63%, P 37%; stretches P–O antisymmetrically"}, {"frequency_cm-1": 1019, "symmetry": "Ag", "area_percent_of_strongest": 53, "kinetic_energy_and_motion": "O 60%, P 39%; stretches P–O antisymmetrically"}, {"frequency_cm-1": 1053, "symmetry": "Eg", "area_percent_of_strongest": 2, "kinetic_energy_and_motion": "O 94%; stretches P–O"}, {"frequency_cm-1": 1078, "symmetry": "Ag", "area_percent_of_strongest": 35, "kinetic_energy_and_motion": "O 99%; stretches P–O symmetrically"}, {"frequency_cm-1": 1211, "symmetry": "Ag", "area_percent_of_strongest": 5, "kinetic_energy_and_motion": "O 66%, P 34%; stretches P–O antisymmetrically"}], "optical_modes_by_where_symmetry_allows_them": {"Raman": "17Ag + 17Eg", "infrared": "17Au + 17Eu"}, "mean_electronic_permittivity": 3.57}, "ground_state": {"method": "r²SCAN", "program": "dft", "energy_above_hull_meV_per_atom": 0, "magnetic_order": "none"}, "notes_on_the_results": {"notes": ["The line at 335 cm⁻¹ is 80% as strong as the strongest, so the calculation's error could make them change places.", "For the three strongest lines, the sites with at least 15% of the kinetic energy are: O1 (52%) and P (37%) in the Eg line at 1000 cm⁻¹; O1 (30%) and Ti2 (24%) in the Eg line at 335 cm⁻¹; O4 (47%) and P (37%) in the Eg line at 1007 cm⁻¹. An element's sites are numbered in the structure's order.", "A separate calculation of its harmonic spectrum, by frozen waves, found no imaginary mode at its own wavevectors."]}, "run_times": {"this_property": ["r²SCAN DFPT Γ-point phonons, permittivity and Born charges with their ground state (35 atoms, 25 k-points, further k-points of its own for the field's response): 91 s on 16 vCPUs (Intel Xeon).", "r²SCAN DFPT Raman tensors and χ⁽²⁾ with their ground state (35 atoms, 2×2×2 k-mesh, further k-points of its own for the field's response): 4.1 min on 16 vCPUs (Intel Xeon).", "Together these used 90 vCPU-minutes."]}}